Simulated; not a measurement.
{"formula": "Pb2CuUS5", "space_group": "Cmc2_1", "property": "magnetic ground state among collinear orders", "method": {"name": "r²SCAN", "program": "dft", "known_error": "On compounds of Ce, Yb and the actinides in our tests, it told rightly whether a magnet has a net moment or is an antiferromagnet in 29 of 41, and gave moments to 30 of 43 that have no magnetic order. Its competing phases and elements may have used any of our builds. Put on one zero, their energies agreed within 0.13 meV per atom in nine of ten, but about one magnetic run in fifty ended in another state."}, "notes": ["The moments are spins alone, and a site's is that within a sphere whose radius is about 0.4 of its atom's shortest bond.", "A label such as S1 counts that element's sites, in the structure's order.", "The values with spin–orbit coupling rest on a further run, with no atom moved and the spins started along c. All the others leave it out. A small change in an actinide's spin doesn't show that the coupling matters little.", "A partly filled 5f shell has several states in r²SCAN, and a calculation can end in one that is up to 0.1 eV per atom above the lowest, with another gap and another ranking of the magnetic orders.", "The moments on uranium are the spins alone, without the orbital moment, which opposes the spin and is usually as large or larger. The real moments on uranium, and their order, may be quite different, or they may vanish.", "r²SCAN puts the filled 5f levels of uranium too high and the empty ones too low, so the real gap may be much wider than r²SCAN's.", "With spin–orbit coupling a gap in r²SCAN is usually too narrow, so it needn't be nearer the real one than the gap without."], "caution": "Some of these results are doubtful; see the notes after them.", "values": {"magnetic_order": "antiferromagnetic", "kind_of_order_is_decided_in_this_method": true, "net_moment_μB_per_formula_unit": 0.0, "site_moments_μB": {"U": [1.24, -1.24], "S1": [0.05, -0.05], "S4": [0.05, -0.05]}, "with_spin_orbit": {"sizes_of_spin_moments_μB": {"U": 1.11}}, "without_it_on_the_same_k_points": {"sizes_of_spin_moments_μB": {"U": 1.24}}, "list_of_orders": [{"order": "the ground state's order (spins opposed in all of the U–U pairs at 3.98 Å, half at 6.84 Å and half at 8.76 Å)", "energy_meV_per_magnetic_atom": -7.1}, {"order": "parallel spins", "energy_meV_per_magnetic_atom": 0}, {"order": "spins opposed in none of the U–U pairs at 3.98 Å, half at 6.84 Å and none at 8.76 Å", "energy_meV_per_magnetic_atom": 0.0}, {"order": "spins opposed in none of the U–U pairs at 3.98 Å, all at 6.84 Å and none at 8.76 Å", "energy_meV_per_magnetic_atom": 0.1}]}, "structure": {"cell": {"a": 3.981, "b": 17.072, "c": 12.667}, "sites": [["Pb", "4a", 0, 0.0794, 0], ["Pb", "4a", 0, 0.1221, 0.3338], ["Cu", "4a", 0, 0.4325, 0.2356], ["U", "4a", 0, 0.2018, 0.6417], ["S", "4a", 0, 0.0502, 0.6413], ["S", "4a", 0, 0.2872, 0.0042], ["S", "4a", 0, 0.3022, 0.2803], ["S", "4a", 0, 0.3551, 0.6643], ["S", "4a", 0, 0.4961, 0.8879]], "relaxed_in": "r²SCAN", "starting_structure": "a calculated one from the Alexandria database"}, "ground_state": {"method": "r²SCAN", "program": "dft", "energy_above_hull_meV_per_atom": 0}, "notes_on_the_results": {"notes": ["By their coarse meshes of k-points, the list's energies can be several meV off.", "Spins are opposed in all of the U–U pairs at 3.98 Å. The spins form (110) layers 1.6 to 2.3 Å apart, two up and two down.", "This is the lowest state found from eight collinear starts. The list's distances and energies, per U, are from rougher runs with fewer k-points, on the structure relaxed from parallel spins. With the full k-points, and relaxed only where that promised a gain, this state lies 6.9 meV per U below parallel spins. Relaxing this order promised next to no gain, so its structure is the one to which the parallel start relaxed. The list leaves out further states, from +0.3 up.", "The ground state's band edges weren't searched for again with spin–orbit coupling, so its gap with that may be too wide."]}}